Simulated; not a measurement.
{"formula": "Sr5AgGa2", "space_group": "I4/mcm", "property": "surface energy and work function", "of": {"face": "(1 0 1)", "termination": "half a plane of Sr, with Sr at 0.23 Å and Ga at 0.80 Å beneath it as cut"}, "method": {"name": "r²SCAN on a slab", "program": "dft"}, "notes": ["The cut leaves half of one plane on each side, and a face that ends in a whole plane can have very different values.", "The cut breaks 15.6 Sr–Sr (3.87 to 4.34 Å), 7.8 Sr–Ga (3.36 to 3.38 Å), 6.5 Sr–Ag (3.55 to 4.14 Å) and 1.3 Ga–Ga (2.53 Å) bonds per nm², for the two new faces together.", "The slab is bare and stoichiometric. A learned potential (PET-OMat) chose its cut and starting positions, from which r²SCAN relaxed it."], "caution": "Some of these results are doubtful; see the notes after them.", "structure": {"cell": {"a": 8.306, "c": 16.568}, "sites": [["Sr", "4c", 0, 0, 0], ["Sr", "16l", 0.1738, 0.6738, 0.1422], ["Ag", "4a", 0, 0, 0.25], ["Ga", "8h", 0.3925, 0.8925, 0]], "relaxed_in": "r²SCAN", "starting_structure": "a calculated one from the Alexandria database", "slab": {"atoms": 64, "thickness_A": 14.9, "surface_cell": {"a": 10.15, "b": 15.53, "gamma": 102.5}}}, "values": {"surface_energy_J_per_m2": null, "work_function_eV": null}, "ground_state": {"method": "r²SCAN", "program": "dft", "energy_above_hull_meV_per_atom": 22, "magnetic_order": "none"}, "notes_on_the_results": {"notes": ["More than 3.5 Å below the face, neighbouring atoms move 0.7 Å against each other as the slab relaxes, so it may no longer be a piece of this crystal. So its figures are unreliable, and none is given as a value."], "on_the_method": {"known_error": "None applies, since it gives no value."}}, "run_times": {"this_property": ["The learned potential PET-OMat, first guess at the structure, which DFT may not use (16 atoms): 10 s on 4 vCPUs (AMD EPYC).", "The learned potential PET-OMat, screening and relaxations of candidate slabs, 3 runs (at most 112 atoms): from 79 s (1 face) to 5.5 min (14 faces) on 16 vCPUs (AMD EPYC), summing to 8.2 min.", "r²SCAN relaxation in a fixed cell, 6 runs (cell with vacuum): from 52 s (32 atoms, 25 k-points, 4 steps) to 6.5 min (64 atoms, 12 k-points, 7 steps) on 16 vCPUs (Intel Xeon), summing to 16 min.", "r²SCAN single point, 10 runs: from 35 s (32 atoms, 49 k-points, cell with vacuum) to 4.0 min (64 atoms, 24 k-points, cell with vacuum) on 16 vCPUs (Intel Xeon), summing to 21 min.", "Together these used 12 vCPU-hours.", "These runs were for 6 cuts of its faces together."]}}